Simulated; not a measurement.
{"formula": "C32H24N2O14Rh2", "space_group": "P-1", "property": "orbital make-up of the electronic states", "method": {"name": "r²SCAN+rVV10, with Löwdin's projections of the states", "program": "our DFT code", "known_error": "In our tests on 61 crystals, our DFT code and VASP agreed within 0.05 eV on a centre and 1 point on a share nine times in ten, but another choice of orbitals often changes a share by 10 to 60% of itself, and typically moves a centre by 0.1 eV, or by 0.3 for an early metal's d and 0.7 for a metal's p."}, "notes": ["Our DFT code projects the states on free atoms' orbitals, made orthogonal by Löwdin's method, and our own script averages over energy, so counts and shares are approximate.", "A shell's centre is the mean energy of the middle 80% of its filled states, over all its element's atoms, and its marks are the means around their 10% and 90% points. Its count includes its share of the bonds, so a formally empty shell has one too.", "Energies are from the valence-band top, and states are counted down to −12 eV. A shell may have gaps between its marks, so its centre is a mean and needn't be a level. Weight in a distant band can pull a mark far out, and the centre too.", "The shares of the highest filled and the lowest empty state are means over any states that are degenerate with them. Those within 0.3 eV can differ, since a flatter band nearby can outweigh that state.", "The rest of the states lies in shells that aren't named, such as most elements' outer s, or in no orbital, as between the atoms. Most metals' empty p shells aren't projected on, so their neighbours' counts and shares take in part of that weight.", "The remaining notes are on the crystal's structure and ground state.", "Where the moments lie on non-metals, the gap in r²SCAN+rVV10 can be far narrower than a hybrid functional's.", "r²SCAN+rVV10 can choose the wrong magnetic order, or give one to a crystal that really has none."], "caution": "Some of these results are doubtful; see the notes after them.", "values": {"filled_shells": {"N 2p": {"electrons_per_atom": 3.2, "centre_eV": -5.68, "lower_mark_eV": -9.3, "upper_mark_eV": -2.2}, "H 1s": {"electrons_per_atom": 0.7, "centre_eV": -6.67, "lower_mark_eV": -10.2, "upper_mark_eV": -4.1}, "Rh 4d": {"electrons_per_atom": 7.6, "centre_eV": -1.81, "lower_mark_eV": -6.1, "upper_mark_eV": -0.1}, "C 2p": {"electrons_per_atom": 2.6, "centre_eV": -5.66, "lower_mark_eV": -9.7, "upper_mark_eV": -2.2}, "O 2p": {"electrons_per_atom": 4.2, "centre_eV": -5.87, "lower_mark_eV": -9.5, "upper_mark_eV": -2.6}}, "shares_within_0.3_eV_of_the_valence_band_top_percent": {"Rh 4d": 81, "O 2p": 14, "C 2p": 2, "N 2p": 1, "the rest": 1}, "shares_within_0.3_eV_of_the_conduction_band_bottom_percent": {"O 2p": 97, "C 2p": 1, "the rest": 2}, "shares_of_the_highest_filled_state_percent": {"Rh 4d": 85, "O 2p": 8, "C 2p": 3, "N 2p": 2, "the rest": 2}, "shares_of_the_lowest_empty_state_percent": {"O 2p": 96, "C 2p": 2, "the rest": 2}, "other_spins_edge_below_the_valence_band_top_eV": 0.0, "other_spins_edge_above_the_conduction_band_bottom_eV": 1.04, "top_and_bottom_have_opposite_spins": false}, "structure": {"cell": {"a": 9.475, "b": 10.157, "c": 10.212, "alpha": 76.36, "beta": 63.33, "gamma": 64.52}, "sites": [["N", "2i", 0.1464, 0.4873, 0.01], ["H", "2i", 0.0077, 0.0895, 0.8685], ["H", "2i", 0.0133, 0.3808, 0.8129], ["H", "2i", 0.0621, 0.6795, 0.7679], ["H", "2i", 0.1875, 0.8306, 0.8007], ["H", "2i", 0.2207, 0.0751, 0.6382], ["H", "2i", 0.2407, 0.2281, 0.4085], ["H", "2i", 0.2449, 0.2219, 0.1845], ["H", "2i", 0.2797, 0.3588, 0.831], ["H", "2i", 0.3932, 0.0583, 0.7705], ["H", "2i", 0.3885, 0.6573, 0.5643], ["H", "2i", 0.4218, 0.9636, 0.1186], ["H", "2i", 0.4117, 0.8066, 0.3309], ["Rh", "2i", 0.3764, 0.4897, 0.0053], ["C", "2i", 0.0081, 0.4343, 0.8962], ["C", "2i", 0.0168, 0.2089, 0.2005], ["C", "2i", 0.0547, 0.877, 0.8162], ["C", "2i", 0.0447, 0.9792, 0.1461], ["C", "2i", 0.154, 0.4217, 0.9064], ["C", "2i", 0.1885, 0.153, 0.1759], ["C", "2i", 0.216, 0.9211, 0.1249], ["C", "2i", 0.288, 1.0091, 0.1383], ["C", "2i", 0.3041, 0.1355, 0.5962], ["C", "2i", 0.3155, 0.2206, 0.4665], ["C", "2i", 0.3198, 0.7666, 0.0864], ["C", "2i", 0.4023, 0.1253, 0.6691], ["C", "2i", 0.4269, 0.295, 0.4081], ["C", "2i", 0.4451, 0.3798, 0.2655], ["C", "2i", 0.4745, 0.7154, 0.5184], ["C", "2i", 0.4874, 0.7996, 0.388], ["O", "2i", 0.0598, 1.0094, 0.498], ["O", "2i", 0.089, 0.6108, 0.489], ["O", "2i", 0.1927, 0.6672, 0.4229], ["O", "2i", 0.2436, 0.6952, 0.076], ["O", "2i", 0.3374, 0.4011, 0.2135], ["O", "2i", 0.4307, 0.5774, 0.7957], ["O", "2i", 0.4758, 0.7169, 0.0662]], "relaxed_in": "r²SCAN+rVV10", "starting_structure": "a measured one from the Crystallography Open Database"}, "ground_state": {"method": "r²SCAN+rVV10", "program": "our DFT code", "energy_above_hull_meV_per_atom": 377, "magnetic_order": "ferromagnetic", "kind_of_order_is_decided_in_this_method": false}, "notes_on_the_results": {"notes": ["What a shell has below the lowest energy that is counted, as in the 2s bands of N, O and F, is left out, so its count can be short. That limit may run through a band here, so the marks and centres of H 1s may depend on it.", "The remaining notes are on the crystal's structure and ground state.", "Its volume ends 5% smaller than in the measured structure from which it began. The calculation leaves out thermal and zero-point expansion.", "The magnetic order is undecided, since the lowest states are too close to rank with confidence."]}, "run_times": {"this_property": ["Our DFT code, r²SCAN+rVV10 single point with density of states (74 atoms, 4×4×4 k-mesh, 252-point k-mesh for the density of states, spin-polarised): 8.9 min on 16 vCPUs (AMD EPYC)."]}}